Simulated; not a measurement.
{"formula": "SnTe", "space_group": "Pnma", "property": "barrier to an ion's migration", "of": {"ion": "Te", "charge": -2, "mechanism": "vacancy", "path": "the easiest"}, "method": {"name": "r²SCAN+rVV10 in a supercell, on paths from nudged elastic bands in the learned potential PET-MAD", "program": "The DFT code, with UPET 0.3.1 and ASE 3.30 for the paths", "known_error": "For doubly charged ions in crystals without moments we have compared only four barriers with measurements, which plain r²SCAN missed by 0.1 to 0.3 eV, three of them too low."}, "notes": ["The barrier is the least energy, above the lowest form of one isolated vacancy, at which the hops that were found join into an endless path. The energy to make the vacancy, its binding to other defects, and zero-point motion are left out.", "The potential's own figures and the size corrections come from structures that the learned potential PET-MAD relaxed and DFT didn't. The potential was trained on r²SCAN, and has no notion of charge.", "Each energy has its own size correction, for the strain between the defect and its periodic copies, which the potential finds in a cell of 320 atoms. By a sum over point charges, the charge's interaction with its copies makes the barrier too high by about 0.5 eV divided by the static permittivity, which wasn't calculated.", "The search follows a limited number of forms and hops, and can miss a lower path.", "Fixed settings of the search for hops, unless a run says otherwise: BFGS relaxes the defect's forms to 0.015 eV/Å or for 150 steps, whichever comes first. Each hop is first relaxed halfway along, in up to 5 of the roomiest ways past the atoms in between. Only hops that may bear on a barrier, and a few more, get a band, by one of those ways. Another way gets one only if its middle lies below that band's top, so a lower way can be missed. A band starts with 5 to 9 images between its ends, and has springs of 1 eV/Å² and the improved tangent. FIRE moves it to 0.3 eV/Å or for 25 steps, and then, with its top image climbing and looser limits for the others, to 0.04 eV/Å or for 80 steps. A band that passes a resting place is split there. A top image that hasn't settled is then moved on its own, by BFGS. A hop is given up if its ends relax to other places, if over 0.12 eV/Å is left on its top image, or if an atom jumps over 2.2 Å between images. In a larger cell BFGS relaxes each form and saddle to 0.01 eV/Å or for 110 steps, with a saddle kept from moving along its unstable mode, or along its band if none is found. It counts as lost there if its fastest atom's distance to one of its 4 nearest neighbours changes by over 0.3 Å. Any band still running 120 minutes into the search is stopped, and so is any relaxation at 180 minutes.", "Fixed settings of the denser bands in PET-MAD: up to 12 hops that still have no saddle, and may decide the easiest path or the barrier that was asked for, get such bands from two starts, and keep the lower. Those have 7 to 35 images between their ends, whatever number the run has set, and springs of 5 eV/Å². FIRE moves them whole for up to 250 steps, and only then do their top images climb, by BFGS. They are given up 220 minutes into the search, and in this potential the search's other two limits on time are 180 minutes longer than usual.", "Fixed settings of DFT's correction of a hop: it takes up to 10 quasi-Newton steps, which start from the potential's force constants and move no atom over 0.2 Å. They end once the next is predicted to change the energy by under 0.02 eV, or 0.06 after the last that is allowed, and that change is added. A saddle whose first forces reach 0.15 eV/Å (rms) is also tested by a step off it, if any step is left.", "The values leave out spin–orbit coupling."], "caution": "Some of these results are doubtful; see the notes after them.", "structure": {"cell": {"a": 12.256, "b": 4.429, "c": 4.748}, "sites": [["Sn", "4c", 0.12, 0.25, 0.0922], ["Te", "4c", 0.358, 0.25, 0.0112]], "relaxed_in": "r²SCAN+rVV10", "starting_structure": "a calculated one from the Open Quantum Materials Database"}, "values": {"barrier_eV": 0.51, "path_crosses_the_crystal": "in the bc plane", "hops_calculated_in_DFT": [{"between": "two Te sites", "length_Å": 4.19, "saddle_above_the_lowest_form_eV": 0.51}], "neighbours_of_the_moving_ion": {"at_the_limiting_saddle": "3 Sn at 2.93 to 3.09 Å, 1 more Sn at 3.73 Å and 4 Te at 3.79 to 4.16 Å", "nearest_other_atom_there": "Sn at 3.87 Å", "nearest_Sn_there_had_they_not_moved": "2.25 to 3.37 Å", "nearest_Sn_when_it_is_on_its_lattice_site": "3 at 2.94 to 2.99 Å"}, "size_correction_in_the_barrier_eV": 0.0, "by_the_learned_potential_alone": {"barrier_eV": 0.67, "energies_along_the_limiting_hop_without_size_correction_eV": [0.0, 0.25, 0.48, 0.67, 0.41, 0.21, 0.27, 0.32, 0.26, 0.0], "limiting_hop_bows_by_Å": 0.3}}, "ground_state": {"method": "r²SCAN+rVV10", "program": "dft", "energy_above_hull_meV_per_atom": 13, "magnetic_order": "none"}, "notes_on_the_results": {"notes": ["The supercell has 64 atoms and repeats every 13.0 Å, with the crystal's lattice held. The vacancy is made by removing Te²⁻, against a uniform background charge, so no polaron goes with it. The crystal's gap is too narrow to tell whether the vacancy keeps that charge, or passes some of it to the bands.", "The path passes a resting place that DFT didn't calculate, and that the potential, on a structure that it alone relaxed, puts within 0.21 eV of the lowest form. If DFT had it lower than that form, the barrier would be higher by the difference.", "In the potential, and before any correction for the cell's size, the limiting hop has a resting place on the way, 0.45 eV below the saddle.", "On the potential's vacancy and saddle, r²SCAN+rVV10 found forces of 0.08 eV/Å (rms). Relaxing them in r²SCAN+rVV10 moved atoms by up to 0.15 Å. That took 1 step for the vacancy and 1 step for the saddle.", "Of 4 candidate hops, the potential has a finished band for each. With no correction for the cell's size, it has the limiting hop's top at 0.67 eV. The lowest hops that this calculation left to the potential are one of 4.13 Å, with its top at 0.90 eV; one of 4.43 Å along b, at 1.28 eV; one of 4.75 Å along c, at 1.33 eV.", "Joining hops into one network in all three directions takes 1.03 eV without a size correction, by a calculation that rests partly on structures which only the potential relaxed.", "To the potential this lattice is squeezed, with a mean pressure of 0.7 GPa, which can shift its own values.", "In the supercell the potential has 0.67 eV for the saddle that limits its own easiest path, and on the same structures, with no atom moved, a second potential, PET-OMat, has 0.55 eV.", "The remaining notes are on the crystal's structure and ground state.", "The crystal lies 13 meV per atom above another structure of this formula, a measured one (COD 4031692) in space group Fm-3m.", "In r²SCAN+rVV10, a gap as narrow as this crystal's is often half the real one, or less."]}, "run_times": {"this_property": ["The learned potential PET-MAD, relaxations and nudged elastic bands for a vacancy's hops, then single points of the smaller cell in PET-OMat (63 atoms, at least 4 paths, minima and saddles relaxed again with 319 atoms): 2.8 min on 16 vCPUs (AMD EPYC).", "The learned potential PET-MAD, finite-difference Hessian to precondition DFT's steps, 2 runs (63 atoms): 1.8 to 2.0 min each on 4 vCPUs (AMD EPYC).", "r²SCAN+rVV10 single point, 4 runs (63 atoms, 4 k-points, charged cell): 25 to 27 s each on 16 vCPUs (AMD EPYC), summing to 1.7 min.", "Together these used 87 vCPU-minutes."]}}